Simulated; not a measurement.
{"formula": "Ba2SrTeO6", "space_group": "R-3", "property": "point defect", "of": {"defect": "Ba on Sr's site"}, "method": {"name": "HSE06 supercell at one k-point, with the atoms held where r²SCAN left them after a search in PBEsol, and corrected for its size", "program": "VASP 6.6.1, with our DFT code for the band gap and the permittivities, and pydefect 0.10.1 for the correction", "known_error": "This sort of defect wasn't checked systematically, but donors' levels deeper than 0.1 eV were 0.3 eV from measured ones on average, and anion vacancies' 0.5 eV; it binds localised holes less deeply than our study in r²SCAN, by up to 2 eV in the widest gaps."}, "notes": ["Charges from +2 to −2 were calculated, in a supercell of 60 atoms whose images lie 10.4 Å apart. There, at one mean-value k-point, away from Γ, VASP relaxed 17 defect structures with PBEsol, and then, with r²SCAN, the best at each charge that the defect held. A relaxation stops, often at its first step in the second functional, once it is predicted to gain under 4 meV more in the first or 8 meV in the second, and that gain is counted. One that runs out of steps may have up to 50 meV left. The size correction (after Kumagai and Oba) uses a static permittivity of 15.0 to 19.5 by axis.", "An electron that might trap itself beside it wasn't sought.", "The remaining notes are on the crystal's structure and ground state.", "The gap in r²SCAN is typically 20 to 30% too narrow, by our tests."], "caution": "Some of these results are doubtful; see the notes after them.", "structure": {"cell": {"a": 6.113, "c": 14.745}, "sites": [["Ba", "6c", 0, 0, 0.2516], ["Sr", "3a", 0, 0, 0], ["Te", "3b", 0, 0, 0.5], ["O", "18f", 0.0399, 0.4721, 0.2422]], "relaxed_in": "r²SCAN", "starting_structure": "a calculated one from the Materials Project"}, "values": {"stable_charges": null, "transition_levels": null}, "ground_state": {"method": "r²SCAN", "program": "our DFT code", "energy_above_hull_meV_per_atom": 0, "magnetic_order": "none"}, "notes_on_the_results": {"notes": ["VASP then ran HSE06 on five of the defect's structures and on the perfect cell, with the atoms held. Those are the states that were stable in r²SCAN or might become so, and the hybrid hasn't tested any other charge. The valence-band top is the perfect cell's highest level, moved by r²SCAN's step from its k-point to the true top, and the gap of 5.3 eV is HSE06's by our DFT code. These values leave out spin–orbit coupling, which hardly changes the ground state's gap.", "Its levels in HSE06 aren't settled, since the study in r²SCAN, with self-interaction taken out, traps a hole on it, and the hybrid binds it less than that study does, and by under 0.6 eV if at all, on a structure from that study.", "Counting from the valence-band top, the study from r²SCAN's energies, in the same gap, has (+1/0) at 0.82 eV; (0/−2) at 4.66 eV. That study's energy at a charge of +1 isn't plain r²SCAN's, whose self-interaction tends to spread a carrier. The trapped hole's energy is taken from its orbital, as calculated in the same structure without that carrier. Not all of that study's levels are settled.", "These further numbers aren't settled. By HSE06's own states, at +2, +1, 0, −1 and −2, (+2/+1) lies 0.38 eV above the valence-band top, (+1/0) lies 0.46 eV above the valence-band top and (0/−2) lies 0.74 eV below the conduction-band bottom."]}, "run_times": {"this_property": ["Our DFT code, r²SCAN single point (10 atoms, 4×4×4 k-mesh): 6 s on 4 vCPUs (AMD EPYC).", "Our DFT code, HSE06 single point with band energies (10 atoms, 3×3×3 k-mesh, bands at 4 k-points): 30 s on 16 vCPUs (AMD EPYC).", "Our DFT code, r²SCAN single point with band energies (10 atoms, 5×5×5 k-mesh, bands at 4 k-points): 7 s on 4 vCPUs (AMD EPYC).", "Our DFT code, r²SCAN DFPT Γ-point phonons, permittivity and Born charges with their ground state (10 atoms, 4×4×4 k-mesh, further k-points of its own for the field's response): 24 s on 16 vCPUs (AMD EPYC).", "pydefect, finite-size charge corrections, 22 runs: 1 to 3 s each on 4 vCPUs, summing to 51 s.", "Its runs, timed or not, include those on the perfect crystal, and the semilocal search for the defect's structures."]}}